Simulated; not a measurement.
{"formula": "MgIn(BO3)2", "space_group": "R-3", "property": "magnetic ground state among collinear orders", "method": {"name": "r²SCAN", "program": "dft", "known_error": "On oxides and halides that come out as metals without a U in our tests, it told rightly whether a magnet has a net moment or is an antiferromagnet in 25 of 44, and gave moments to 32 of 38 that have no magnetic order. Its competing phases and elements may have used any of our builds. Put on one zero, their energies agreed within 0.13 meV per atom in nine of ten, but about one magnetic run in fifty ended in another state."}, "notes": ["The moments are spins alone, and a site's is that within a sphere whose radius is about 0.4 of its atom's shortest bond.", "r²SCAN can give a metal moments that are too large, or that the real one lacks, and can choose the wrong order."], "caution": "Some of these results are doubtful; see the notes after them.", "values": {"magnetic_order": "ferromagnetic", "kind_of_order_is_decided_in_this_method": false, "net_moment_μB_per_formula_unit": 1.0, "magnetisation_T": 0.12, "site_moments_μB": {"O": 0.11}, "spin_polarisation_at_fermi_level_percent": -100, "whole_band_gap_of_the_insulating_spin_eV": 5.22, "list_of_orders": [{"order": "parallel spins", "energy_meV_per_magnetic_atom": 0}, {"order": "no moments", "energy_meV_per_magnetic_atom": 15.8}]}, "structure": {"cell": {"a": 4.757, "c": 15.379}, "sites": [["Mg", "3a", 0, 0, 0], ["In", "3b", 0, 0, 0.5], ["B", "6c", 0, 0, 0.2512], ["O", "18f", 0.0096, 0.2923, 0.749]], "relaxed_in": "r²SCAN", "starting_structure": "a calculated one from the Alexandria database"}, "ground_state": {"method": "r²SCAN", "program": "dft", "energy_above_hull_meV_per_atom": 119}, "notes_on_the_results": {"notes": ["By their coarse meshes of k-points, the list's energies can be several meV off.", "The polarisation is averaged over about 0.1 eV, and is negative since it favours the minority spin.", "The magnetic order is undecided, since a rougher run with opposed spins, which are slight within the atomic spheres, ended near or below parallel spins and wasn't followed up. The values are for the lowest of the other states.", "No state is clearly lower than this one, of those found from seven collinear starts. The list's distances and energies, per O, are from rougher runs with fewer k-points, on the structure relaxed from parallel spins. With the full k-points, and relaxed only where that promised a gain, the best other state lies 15.2 meV per O higher. One rougher run, whose opposed spins are slight within the atomic spheres, ended 1.7 meV per O above parallel spins, and isn't counted among the other states. So parallel spins may lead by less or not at all.", "It is a half-metal, with its gap in the majority spin. The crystal's carriers and moments are those of holes in its anions' p bands. A functional without exact exchange spreads such holes too far, and so can a hybrid on the same symmetric structure. A real crystal would probably trap them, on single anions or in bonds between two, and not be a magnetic metal."]}}